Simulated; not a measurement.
{"formula": "KInBr4", "space_group": "Pnna", "property": "point defect", "of": {"defect": "Mg on In's site"}, "method": {"name": "r²SCAN+rVV10 supercell at one k-point, searched from several starting structures in PBEsol, corrected for its size, and set against HSE06's band edges", "program": "VASP 6.6.1, with our DFT code for the band edges and the permittivity, and pydefect 0.10.1 for the correction", "known_error": "Twenty-four acceptors' levels were 0.26 eV from measured ones on average, and mostly too deep; formation energies were 0.5 eV off for Schottky and Frenkel pairs, nearly all in halides, and a like calculation of neutral oxygen vacancies was 0.8 eV off."}, "notes": ["Charges from +3 to −1 were calculated, in a supercell of 48 atoms whose images lie 12.9 Å apart. There, at one mean-value k-point, away from Γ, VASP relaxed 17 defect structures with PBEsol, and then, with r²SCAN+rVV10, the best at each charge that the defect held. A relaxation stops, often at its first step in the second functional, once it is predicted to gain under 4 meV more in the first or 8 meV in the second, and that gain is counted. One that runs out of steps may have up to 50 meV left. The size correction (after Kumagai and Oba) uses a static permittivity of 5.0 to 5.7 by axis.", "This Mg has no valence electron left to give once the defect's charge is −1, so at +1 the further holes are on the host's atoms. Only the nearest neighbours are listed, so longer bonds may be left out.", "The remaining notes are on the crystal's structure and ground state.", "The gap of a halide in r²SCAN+rVV10 is typically 25 to 35% too narrow, by our tests."], "caution": "Some of these results are doubtful; see the notes after them.", "structure": {"cell": {"a": 7.864, "b": 10.199, "c": 10.325}, "sites": [["K", "4d", 0.177, 0.25, 0.25], ["In", "4c", 0.25, 0, 0.6793], ["Br", "8e", 0.0049, 0.546, 0.3208], ["Br", "8e", 0.1521, 0.6923, 0.9549]], "relaxed_in": "r²SCAN+rVV10", "starting_structure": "a measured one from the Crystallography Open Database"}, "values": {"stable_charges": null, "transition_levels": null, "formation_energy_with_fermi_level_at_valence_band_top_eV": null, "formation_energy_with_fermi_level_in_mid_gap_eV": null}, "ground_state": {"method": "r²SCAN+rVV10", "program": "our DFT code", "energy_above_hull_meV_per_atom": 0, "magnetic_order": "none"}, "notes_on_the_results": {"notes": ["The band edges are HSE06's, by our DFT code, 4.1 eV apart. Aligned by the mean electrostatic potential, HSE06's valence-band top lies 0.46 eV below r²SCAN+rVV10's, and its conduction-band bottom 0.25 eV above r²SCAN+rVV10's, whose gap is 3.38 eV with the supercell's settings. Unless it is said below, a deep level stays put while those edges move, so its depth changes by that edge's shift.", "The defect's levels aren't settled, since at a charge of +3 the whole cell rearranged. Started from the same rearrangement, the perfect supercell gains nothing that matters in PBEsol, so the rearrangement is the defect's own, and reaches too far for this cell.", "The study goes on without counting those runs of the defect, so none of the numbers below is settled. That leaves no calculated state at a charge of +3, though one there may be stable. It may lie far lower, so any formation energy below may be far too high, and any charge beyond those that were calculated is a guess. As the Fermi level rises through the gap, the defect's charge goes from +1 to 0, then −1. (+1/0) isn't settled: it comes out 0.39 eV above the valence-band top and 3.70 eV below the conduction-band bottom, but would move towards the trapped hole's level by as much as that one is too deep. The crossing (+1/−1) doesn't depend on that, and lies 1.20 eV above the valence-band top. (0/−1) lies 2.01 eV above the valence-band top and 2.09 eV below the conduction-band bottom: its hole traps itself on a pair of Br that were 3.89 Å apart. That comes from the closed shell's own orbital, counted from the band edge, which avoids the self-interaction that spreads such a carrier. This level moves with that edge, so HSE06's shift is no part of its depth. A missing state could only deepen the acceptor level.", "At a charge of −1, it has 4 Br at 2.49 Å, where In had 4 Br at 2.52 Å. At a charge of +1, it has 4 Br at 2.39 to 2.64 Å, where In had 4 Br at 2.52 Å (of which 1 Br is now 3.81 Å away), and lies 1.2 Å off the site, and one Br atom has moved 3.4 Å off its site, and two Br have formed a bond of 2.44 Å. At a charge of 0 the defect has the trapped hole. It is shared by two Br, which close from 3.89 to 2.97 Å and hold 55% and 41% of its orbital.", "Formation energy, not settled: 1.46 eV with the Fermi level in mid-gap (1.11 eV at the valence-band top and −0.58 eV at the conduction-band bottom), under the conditions of growth that favour the defect most, with chemical potentials, counted from the elements at 0 K, of −3.01 eV for Mg and −0.79 eV for In, in equilibrium with Br₂ gas at 1000 K and 1 bar and solid KMgBr₃ from Alexandria. Where the energy is below zero, the defect would form until it had moved the Fermi level.", "At a charge of 0 the defect can capture an electron from the conduction-band bottom, which frees 2.09 eV. Its luminescence isn't settled, since its levels aren't, so these numbers are only for information. The atoms then move, by 10.5 amu^½ Å in mass-weighted distance, and give 1.55 eV to phonons, so the emission peaks at 0.54 eV. Of that relaxation, 0.26 eV is the correction for the cell's size, mostly for the ions' polarisation beyond it. The motion and its forces are only those within the cell. By the forces that set off that motion, the phonons' mean energy is 18 meV, and so the Huang–Rhys factor is 84. That makes the band 0.40 eV wide at half its height in the cold, and 0.68 eV at 300 K. The two states' parabolas cross 0.05 eV up, which is the classical barrier to capture without light. Any error in HSE06's gap passes into these energies.", "At a charge of +3, +2 and +1 at least one starting structure didn't settle, or rearranged the whole cell, and is left out.", "These further numbers aren't settled. A state at a charge of +3 isn't counted, since the whole cell rearranged. If it is counted, then by r²SCAN+rVV10's own states, at +3, +2, +1, 0 and −1, without the trapped one, (+3/+1) lies 0.01 eV above the valence-band top."]}, "run_times": {"this_property": ["Our DFT code, r²SCAN single point (24 atoms, 3×3×3 k-mesh): 20 s on 4 vCPUs (AMD EPYC).", "Our DFT code, r²SCAN single point (24 atoms, 54 k-points): 12 s on 16 vCPUs (AMD EPYC).", "Our DFT code, r²SCAN single point with band energies (24 atoms, 3×3×3 k-mesh, bands at 47 k-points): 15 s on 16 vCPUs (AMD EPYC).", "Our DFT code, r²SCAN single point with band energies (24 atoms, 3×3×3 k-mesh, bands at 4 k-points): 34 s on 4 vCPUs (AMD EPYC).", "Our DFT code, HSE06 single point (24 atoms, 8 k-points): 1.8 min on 32 vCPUs (Intel Xeon).", "Our DFT code, r²SCAN single point with band energies (24 atoms, 36 k-points, bands at 4 k-points): 8 s on 16 vCPUs (AMD EPYC).", "Our DFT code, r²SCAN DFPT Γ-point phonons, permittivity and Born charges with their ground state (24 atoms, 3×3×3 k-mesh, further k-points of its own for the field's response): 1.8 min on 16 vCPUs (Intel Xeon).", "pydefect, finite-size charge corrections, 23 runs: 1 to 3 s each on 4 vCPUs (AMD EPYC), summing to 38 s.", "Its runs, timed or not, include those on the perfect crystal, and any on an element, but not those behind its hull of competing phases."]}}